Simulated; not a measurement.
{"formula": "V3WMo4", "space_group": "P4/mmm", "property": "relaxed structure and formation energy", "method": {"name": "r²SCAN", "program": "dft", "known_error": "On alloys and other crystals with few anions or none in our tests, it missed measured formation enthalpies by 0.05 eV per atom and volumes by 1.5% on average. Its competing phases and elements may have used one too. Put on one zero, their energies agreed within 0.13 meV per atom in nine of ten, but about one magnetic run in fifty ended in another state."}, "notes": ["A learned potential took the relaxation's first steps, and DFT finished it. No distortion of lower symmetry was looked for, except any that an order of spins or orbitals brings, so the crystal may be unstable against one.", "The values with spin–orbit coupling rest on a further run, with no atom moved. All the others leave it out.", "The hull is built from a list of measured and predicted phases of these elements, in the same method. Most of those were relaxed by a learned potential and then loosely by DFT, which in a few left the potential's cell as it was.", "In our tests the cohesive energies of 22 transition metals missed by 0.4 eV per atom on average, and a compound carries its elements' errors in proportion.", "The states at the Fermi level are averaged over about 0.1 eV.", "A label such as V1 counts that element's sites, in the structure's order.", "The formation energy is relative to bcc V, bcc W and bcc Mo.", "Our list of phases has no other structure of this formula, so none was compared."], "structure": {"cell": {"a": 4.367, "c": 6.163}, "sites": [["V", "1a", 0, 0, 0], ["V", "1b", 0, 0, 0.5], ["V", "1c", 0.5, 0.5, 0], ["W", "1d", 0.5, 0.5, 0.5], ["Mo", "4i", 0, 0.5, 0.2471]], "relaxed_in": "r²SCAN", "before_relaxation": {"source": "a calculated one from the Alexandria database", "space_group": "P4/mmm", "cell": {"a": 4.391, "c": 6.199}, "sites": [["V", "1a", 0, 0, 0], ["V", "1b", 0, 0, 0.5], ["V", "1c", 0.5, 0.5, 0], ["W", "1d", 0.5, 0.5, 0.5], ["Mo", "4i", 0, 0.5, 0.2468]]}}, "values": {"formation_energy_eV_per_atom": -0.125, "energy_above_hull_meV_per_atom": 4, "cohesive_energy_eV_per_atom": 5.69, "band_gap_eV": 0.0, "states_at_fermi_level_per_eV_per_atom": 0.53, "unenhanced_sommerfeld_coefficient_mJ_per_K2_per_mol_of_atoms": 1.24, "density_g_per_cm3": 10.18, "volume_Å3_per_atom": 14.69, "magnetic_order": "none", "formation_energy_with_spin_orbit_eV_per_atom": -0.121, "band_gap_with_spin_orbit_eV": 0.0, "states_at_fermi_level_with_spin_orbit_per_eV_per_atom": 0.53, "dimensions_of_bonding": 3, "is_polar": false, "nearest_neighbours_Å": {"V–Mo": 2.66, "W–Mo": 2.68}, "neighbours": {"V1": "8 Mo at 2.66 Å and 6 V (2 at 3.08 and 4 at 3.09 Å)", "V2": "8 Mo at 2.68 Å, 2 V at 3.08 Å and 4 W at 3.09 Å", "V3": "8 Mo at 2.66 Å, 2 W at 3.08 Å and 4 V at 3.09 Å", "W": "8 Mo at 2.68 Å and 6 V (2 at 3.08 and 4 at 3.09 Å)", "Mo": "6 V (4 at 2.66 and 2 at 2.68 Å), 2 W at 2.68 Å and 6 Mo (1 at 3.05, 4 at 3.09 and 1 at 3.12 Å)"}, "lowest_mixture_of_other_formulas": [{"formula": "V2Mo3", "space_group": "R-3m", "share_of_atoms": 0.625, "formation_energy_eV_per_atom": -0.137, "structure_is_from": "Alexandria"}, {"formula": "VWMo", "space_group": "I4mm", "share_of_atoms": 0.375, "formation_energy_eV_per_atom": -0.117, "structure_is_from": "OQMD"}], "energy_above_that_mixture_meV_per_atom": 4}, "notes_on_the_results": {"notes": ["The relaxed crystal is itself among the listed phases, one from Alexandria.", "No lower state came from starting with parallel or opposed spins."]}, "run_times": {"relaxation_and_ground_state": ["The learned potential PET-OMat, first guess at the structure, which DFT may not use (8 atoms): 10 s on 4 vCPUs (Intel Xeon).", "r²SCAN single point, 9 runs (8 atoms): from 9 s (256 k-points, light settings) to 16 s (720 k-points) on 4 vCPUs, summing to 1.8 min.", "r²SCAN single point, 2 runs (16 atoms, 128 k-points, spin-polarised, light settings): 11 to 14 s each on 16 vCPUs (AMD EPYC).", "r²SCAN relaxation (8 atoms, 360 k-points, 5 steps): 15 s on 4 vCPUs (Intel Xeon).", "r²SCAN single point with band energies (8 atoms, 392 k-points, bands at 186 k-points): 20 s on 4 vCPUs (Intel Xeon).", "r²SCAN single point with density of states (8 atoms, 245 k-points, 1,960-point k-mesh for the density of states): 13 s on 4 vCPUs (AMD EPYC).", "r²SCAN+SOC single point with density of states (8 atoms, 245 k-points, 1,960-point k-mesh for the density of states): 22 s on 16 vCPUs (AMD EPYC).", "Together these used 24 vCPU-minutes."]}}